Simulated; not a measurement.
{"formula": "PmCuOS", "space_group": "P4/nmm", "property": "electric field gradients and quadrupole couplings", "method": {"name": "r²SCAN", "program": "our DFT code", "known_error": "In our tests on 74 crystals, 83 quadrupole couplings of various elements lay typically 10% from the measured ones, and within 25% four times in five, though small ones can be far off."}, "notes": ["The gradients are for atoms at rest. Vzz is the tensor's principal value of largest size. A coupling is the size of eQVzz/h, for the isotope's tabulated quadrupole moment Q (Stone, IAEA, INDC(NDS)-0833, 2021).", "Any hyperfine field from the 4f moments of Pm is left out.", "The remaining notes are on the crystal's structure and ground state.", "Pm is calculated as trivalent, with its 4f electrons held in the core, so their moment and levels are left out. Its PAW file is pslibrary's, regenerated with an added f projector that was set by agreement with VASP.", "r²SCAN puts Cu's and Ag's filled d levels too high, so such a compound's gap is typically 0.6 to 1.1 eV too narrow, and can close."], "structure": {"origin_choice": 2, "cell": {"a": 3.901, "c": 8.426}, "sites": [["Pm", "2c", 0.25, 0.25, 0.3559], ["Cu", "2a", 0.75, 0.25, 0], ["O", "2b", 0.75, 0.25, 0.5], ["S", "2c", 0.25, 0.25, 0.8341]], "relaxed_in": "r²SCAN", "starting_structure": "a calculated one from the Open Quantum Materials Database"}, "values": {"sites": {"Pm": {"Vzz_1e21_V_per_m2": null}, "Cu": {"Vzz_1e21_V_per_m2": 0.32, "asymmetry": 0.0, "Vzz_axis": "along c", "isotope": "63Cu", "quadrupole_coupling_size_MHz": 1.68, "highest_NQR_line_MHz": 0.84}, "O": {"Vzz_1e21_V_per_m2": 1.22, "asymmetry": 0.0, "isotope": "17O", "quadrupole_coupling_size_MHz": 0.757, "highest_NQR_line_MHz": 0.227}, "S": {"Vzz_1e21_V_per_m2": -1.24, "asymmetry": 0.0, "isotope": "33S", "quadrupole_coupling_size_MHz": 2.08, "highest_NQR_line_MHz": 1.04}}}, "ground_state": {"method": "r²SCAN", "program": "our DFT code", "energy_above_hull_meV_per_atom": 11, "magnetic_order_without_4f_moments": "none"}, "notes_on_the_results": {"notes": ["In 10²¹ V/m², Vzz comes out as +8.68 (asymmetry 0.00) at Pm. That isn't given as a value, since the 4f electrons are frozen as a round shell, which leaves out their own gradient.", "By Löwdin's projections, Cu's d orbitals hold 9.83 electrons, and dxy + dx²−y² − (dxz + dyz)/2 − dz² is 0.00, with z along the axis of Vzz. These counts move charge from anions to cations, so they compare only between sites with like neighbours, and to about 0.03 electron. A positive imbalance makes Vzz more positive, but uneven p orbitals, which aren't counted, often outweigh it."]}, "run_times": {"this_property": ["Our DFT code, r²SCAN single point with electric field gradients (8 atoms, 294 k-points): 10 s on 4 vCPUs (Intel Xeon).", "Our DFT code, r²SCAN single point (8 atoms, 294 k-points): 13 s on 4 vCPUs (Intel Xeon).", "Together these used 92 vCPU-seconds."]}}